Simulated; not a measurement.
{"formula": "Mg4PdPt15", "space_group": "P4/mmm", "property": "Bader charges", "method": {"name": "r²SCAN, with Bader's analysis of the density", "program": "our DFT code", "known_error": "In our tests on over 100 crystals, our DFT code's and VASP's mean charges of an element differed by 0.01 e in the median, and by about 0.3 e at most, in perchlorates, where our DFT code's match a calculation with all the electrons."}, "notes": ["Sites are numbered by element in the order of the structure's list, and are given only where an element's atoms differ by 0.05 e or more.", "A Bader charge is not an oxidation state: in a salt it's usually smaller, and in an alloy it also counts how the atoms share the space.", "Our own script averages the atoms' charges, and gives any maximum of the density on a bond between two like atoms of a non-metal or metalloid to those atoms.", "Electrons between the atoms, as in an electride, count as an atom's unless the density has a maximum there.", "The values leave out spin–orbit coupling."], "structure": {"cell": {"a": 3.921, "c": 19.705}, "sites": [["Mg", "2g", 0, 0, 0.2006], ["Mg", "2g", 0, 0, 0.4003], ["Pd", "1a", 0, 0, 0], ["Pt", "1c", 0.5, 0.5, 0], ["Pt", "2e", 0, 0.5, 0.5], ["Pt", "2h", 0.5, 0.5, 0.2003], ["Pt", "2h", 0.5, 0.5, 0.3998], ["Pt", "4i", 0, 0.5, 0.101], ["Pt", "4i", 0, 0.5, 0.3002]], "relaxed_in": "r²SCAN", "starting_structure": "a calculated one from the Alexandria database"}, "values": {"mean_charges_e": {"Mg": 1.66, "Pd": 0.18, "Pt": -0.46}, "charges_of_unlike_sites_e": {"Pt1": -0.12, "Pt2": -0.56, "Pt3": -0.52, "Pt4": -0.56, "Pt5": -0.32, "Pt6": -0.54}, "mean_basin_volumes_Å3": {"Mg": 4.9, "Pd": 13.6, "Pt": 18.0}}, "ground_state": {"method": "r²SCAN", "program": "our DFT code", "energy_above_hull_meV_per_atom": 0, "magnetic_order": "none"}, "run_times": {"this_property": ["Our DFT code, r²SCAN single point with Bader charges (20 atoms, 864 k-points): 45 s on 16 vCPUs (Intel Xeon)."]}}